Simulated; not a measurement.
{"formula": "Na2BaPbO4", "space_group": "I-42m", "property": "Bader charges", "method": {"name": "r²SCAN, with Bader's analysis of the density", "program": "our DFT code", "known_error": "In our tests on over 100 crystals, our DFT code's and VASP's mean charges of an element differed by 0.01 e in the median, and by about 0.3 e at most, in perchlorates, where our DFT code's match a calculation with all the electrons."}, "notes": ["A Bader charge is not an oxidation state: in a salt it's usually smaller, and in an alloy it also counts how the atoms share the space.", "Our own script averages the atoms' charges, and gives any maximum of the density on a bond between two like atoms of a non-metal or metalloid to those atoms.", "The values leave out spin–orbit coupling.", "The remaining notes are on the crystal's structure and ground state.", "The gap in r²SCAN is typically 20 to 30% too narrow, by our tests."], "structure": {"cell": {"a": 5.998, "c": 7.367}, "sites": [["Na", "4d", 0, 0.5, 0.25], ["Ba", "2a", 0, 0, 0], ["Pb", "2b", 0, 0, 0.5], ["O", "8i", 0.2064, 0.2064, 0.3472]], "relaxed_in": "r²SCAN", "starting_structure": "a calculated one from the Alexandria database"}, "values": {"mean_charges_e": {"Na": 0.86, "Ba": 1.57, "Pb": 1.85, "O": -1.28}, "mean_basin_volumes_Å3": {"Na": 8.7, "Ba": 25.4, "Pb": 18.0, "O": 17.9}}, "ground_state": {"method": "r²SCAN", "program": "our DFT code", "energy_above_hull_meV_per_atom": 48, "magnetic_order": "none"}, "repeats": [{"of": "Bader's analysis", "report": ["The program critic2 divided VASP's r²SCAN density of our DFT code's structure among the atoms by Bader's method.", "Bader charges, in e, as each element's mean: Na +0.85, Ba +1.57, Pb +1.83 and O −1.27."]}], "run_times": {"this_property": ["Our DFT code, r²SCAN single point with Bader charges (8 atoms, 7×7×7 k-mesh): 14 s on 4 vCPUs (Intel Xeon)."]}}